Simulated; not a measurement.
{"formula": "TlCaGaO4", "space_group": "Cmcm", "property": "electric field gradients and quadrupole couplings", "method": {"name": "r²SCAN", "program": "dft", "known_error": "In our tests on 74 crystals, 83 quadrupole couplings of various elements lay typically 10% from the measured ones, and within 25% four times in five, though small ones can be far off."}, "notes": ["The gradients are for atoms at rest. Vzz is the tensor's principal value of largest size. A coupling is the size of eQVzz/h, for the isotope's tabulated quadrupole moment Q (Stone, IAEA, INDC(NDS)-0833, 2021). A site's number counts its element's sites in the structure's order.", "Spin–orbit coupling is left out, which can move the gradients at and beside Tl. In our tests it moved some heavy elements' by next to nothing, and Bi's in Bi₂Se₃ by over half.", "We haven't compared a gradient at Tl with measurement, so the known error doesn't cover it.", "The remaining notes are on the crystal's structure and ground state.", "The gap in r²SCAN is typically 20 to 30% too narrow, by our tests."], "caution": "Some of these results are doubtful; see the notes after them.", "structure": {"cell": {"a": 6.083, "b": 9.683, "c": 6.717}, "sites": [["Tl", "4c", 0, 0.3331, 0.25], ["Ca", "4a", 0, 0, 0], ["Ga", "4c", 0, 0.6423, 0.25], ["O", "8f", 0, 0.2403, 0.5343], ["O", "8g", 0.2314, 0.5164, 0.25]], "relaxed_in": "r²SCAN", "starting_structure": "a calculated one from the Alexandria database"}, "values": {"sites": {"Tl": {"Vzz_1e21_V_per_m2": 32.8, "asymmetry": 0.77}, "Ca": {"Vzz_1e21_V_per_m2": -0.81, "asymmetry": 0.29, "isotope": "43Ca", "quadrupole_coupling_size_MHz": 0.795, "highest_NQR_line_MHz": 0.169}, "Ga": {"Vzz_1e21_V_per_m2": -2.44, "asymmetry": 0.87, "Vzz_axis": "along b", "isotope": "69Ga", "quadrupole_coupling_size_MHz": 10.1, "highest_NQR_line_MHz": 5.64}, "O1": {"Vzz_1e21_V_per_m2": 11.5, "asymmetry": 0.77, "isotope": "17O", "quadrupole_coupling_size_MHz": 7.14, "highest_NQR_line_MHz": 1.96}, "O2": {"Vzz_1e21_V_per_m2": -6.96, "asymmetry": 0.64, "isotope": "17O", "quadrupole_coupling_size_MHz": 4.31, "highest_NQR_line_MHz": 1.21}}}, "ground_state": {"method": "r²SCAN", "program": "dft", "energy_above_hull_meV_per_atom": 42, "magnetic_order": "none"}, "notes_on_the_results": {"notes": ["By Löwdin's projections, Ga's p orbital along the axis of Vzz holds 0.44 electrons, and the two across it 0.44 each on average. These counts move charge from anions to cations, so they compare only between sites with like neighbours, and to about 0.03 electron. In our tests an imbalance of under 0.2 electron followed the gradient poorly.", "Where the asymmetry is near 1, Vzz's sign and axis say little."]}, "run_times": {"this_property": ["r²SCAN single point with electric field gradients (14 atoms, 192 k-points): 22 s on 4 vCPUs (Intel Xeon).", "r²SCAN single point (14 atoms, 192 k-points): 24 s on 4 vCPUs (Intel Xeon).", "Together these used 3.1 vCPU-minutes."]}}